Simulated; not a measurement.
{"formula": "SrAg5Zn2", "space_group": "Immm", "property": "optical response and colour of a metal", "method": {"name": "r²SCAN", "program": "dft", "known_error": "In our tests on 21 metals, its reflectance near 633 nm missed the measured one by 4 percentage points in the median, but by 19 to 28 in copper, TiN and AuAl₂, and in an earlier test by 38 in VN."}, "notes": ["The spectrum is that of independent particles, without local fields or spin–orbit coupling. The free electrons' damping isn't calculated, but taken as 0.1 eV. The transitions between bands are smeared by 0.1 eV, and their lifetimes, which would smooth peaks and dips, are left out.", "A reflectance is a flat surface's at normal incidence, and the colour is that of its mirror reflection in daylight. They and ε are means over polarisations. The film is free-standing and has that mean ε, and the sunlight is AM1.5G. The sphere is far smaller than the wavelength, and a value for a range is a mean over photon energy.", "r²SCAN puts the filled d bands of Ag too high, so any transitions from them begin too low, in a true metal by some tenths of an eV.", "The lowest plasmon is taken as the first energy at which ε₁ rises through zero with an ε₂ under 2, or under 5 if that zero is sharp. The strongest peak of energy loss can lie far higher."], "structure": {"cell": {"a": 4.165, "b": 7.598, "c": 10.175}, "sites": [["Sr", "2a", 0, 0, 0], ["Ag", "2d", 0.5, 0, 0.5], ["Ag", "8l", 0, 0.1882, 0.3536], ["Zn", "4j", 0.5, 0, 0.2467]], "relaxed_in": "r²SCAN", "starting_structure": "a calculated one from the Alexandria database"}, "values": {"unscreened_plasma_energy_of_free_electrons_eV": 5.63, "least_unscreened_plasma_energy_over_polarisations_eV": 5.37, "polarisation_of_plasmon_and_onset": "along b", "lowest_plasmon_eV": 3.89, "interband_onset_eV": null, "width_of_clear_window_above_plasmon_eV": 0.0, "reflectance_percent": {"450 nm": 78, "550 nm": 84, "633 nm": 85, "650 nm": 85}, "permittivity_at_633_nm": {"ε1": -19, "ε2": 8.4}, "interband_ε2": {"0.5 eV": 100, "0.75 eV": 51, "1 eV": 44, "1.25 eV": 25, "1.5 eV": 17, "2 eV": 7.3, "3 eV": 2.6, "5 eV": 4.4}, "plasmonic_quality_−ε1/ε2_at_633_nm": 2.3, "colour_CIELAB": {"L*": 93, "a*": -1, "b*": 4, "C*": 4}, "sunlight_absorbed_by_an_opaque_piece_percent": 18, "daylight_through_a_10_nm_film_percent": 40, "width_of_hyperbolic_range_eV": 0.0, "absorption_of_a_small_sphere_in_water_um2_per_um3": {"400 to 700 nm": 28, "700 to 1350 nm": 2.4}, "mean_interband_ε2_from_800_to_2500_nm": 42}, "ground_state": {"method": "r²SCAN", "program": "dft", "energy_above_hull_meV_per_atom": 74, "magnetic_order": "none"}, "notes_on_the_results": {"notes": ["The free electrons' plasma energy is 5.63 eV (5.4 along a, 6.1 along b and 5.4 along c). The plasmon is given for light polarised along b, where the crystal conducts best. With the transitions between bands, the lowest plasmon lies at 3.89 eV, where that polarisation's ε₁ rises through zero and ε₂, with the free electrons' part, is 2.2. With such a loss a zero counts only if its width is under a fifth of its energy, and this one's width is 0.78 eV. By axis, the lowest plasmons are: none under 8 eV (a zero at 4.04 eV is too damped) along a, 3.89 eV along b and 7.98 eV (a zero at 3.99 eV is too damped) along c.", "Up to 8 eV, the mean ε₂ of the transitions between bands has a local peak of 4.5 at 5.2 eV. For light polarised along b, the ε₂ of the transitions between bands is already over 1 at 0.3 eV, the lowest energy that is looked at, so no onset is given. It is over 1 at the plasmon, so no clear window, in which it would stay under 1, opens there.", "At 633 nm, depending on the polarisation, it reflects 82% along a, 91% along b and 82% along c, a contrast of 9 points.", "Between 0.5 and 5 eV, a small sphere of it in water absorbs with its most prominent peak at 3.42 eV, where its cross-section for each volume is 177 μm² per μm³ and ε is −3.6 + 1.9i for the polarisation that absorbs most. The sphere's plasmon needs ε₁ near −3.5 and a small ε₂.", "From 4.54 eV to 5.16 eV, ε₁ is negative for one polarisation and positive for another, and that is the widest of several such stretches. But to count as hyperbolic it has to be larger in size than ε₂ in both, and no such range is 0.05 eV wide. Within that stretch it comes nearest at 4.88 eV, where ε is −0.27 + 4.2i along a, −0.55 + 4.1i along b and 0.87 + 4.6i along c."]}, "run_times": {"this_property": ["r²SCAN single point with independent-particle optics (8 atoms, 432 k-points, 216-point k-mesh for the optics, 119 bands, k·p interpolation between the k-points): 2.2 min on 4 vCPUs (Intel Xeon)."]}}